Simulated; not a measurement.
{"formula": "OsGa3", "space_group": "P4_2/mnm", "property": "point defect", "of": {"defect": "Sn on Ga's site", "site": ["Ga", "8j", 0.3456, 0.3456, 0.266]}, "method": {"name": "r²SCAN supercell at one k-point, searched from several starting structures in PBEsol, corrected for its size, and set against HSE06's band edges", "program": "VASP 6.6.1, with our DFT code for the band edges and the permittivity, and pydefect 0.10.1 for the correction"}, "notes": ["Charges from +1 to −1 were calculated, in a supercell of 64 atoms whose images lie 11.4 Å apart. There, at one mean-value k-point, away from Γ, VASP relaxed twelve defect structures with PBEsol, and then, with r²SCAN, the best at each charge that the defect held. A relaxation stops, often at its first step in the second functional, once it is predicted to gain under 4 meV more in the first or 8 meV in the second, and that gain is counted. One that runs out of steps may have up to 50 meV left. The size correction (after Kumagai and Oba) uses a static permittivity of 27 to 31 by axis. Of two sites it is on the one that is lowest at a charge of +1, by 0.27 eV in PBEsol. Its other charges were started only there, and on another site its levels may differ.", "Only the nearest neighbours are listed, so longer bonds may be left out.", "The remaining notes are on the crystal's structure and ground state.", "In an intermetallic compound, boride, carbide or silicide of a transition metal, the gap in r²SCAN can be too wide as well as too narrow."], "structure": {"cell": {"a": 6.483, "c": 6.788}, "sites": [["Os", "4f", 0.161, 0.161, 0], ["Ga", "4c", 0, 0.5, 0], ["Ga", "8j", 0.3456, 0.3456, 0.266]], "relaxed_in": "r²SCAN", "starting_structure": "a calculated one from the Materials Project"}, "values": {"host_band_gap_eV": 1.15, "stable_charges": [1, -1], "further_charges_may_be_stable": true, "transition_levels": [{"charges": "+1/-1", "above_valence_band_eV": 0.95, "below_conduction_band_eV": 0.2}], "formation_energy_with_fermi_level_at_valence_band_top_eV": {"+1": -0.28, "0": 0.77, "-1": 1.62}, "formation_energy_with_fermi_level_in_mid_gap_eV": 0.29, "growth_for_these_energies": {"favours_the_defect": "most", "chemical_potentials_from_elements_at_0_K_eV": {"Sn": 0.0, "Ga": -0.39}, "in_equilibrium_with": ["elemental Os", "elemental Sn"]}, "capture_of_a_carrier": {"charge_before": -1, "captures": "hole", "zero_phonon_line_eV": 0.85, "relaxation_energy_eV": 0.34, "mean_phonon_energy_meV": 17, "huang_rhys_factor": 20.6, "classical_barrier_to_nonradiative_capture_eV": 0.19, "emission_peak_if_radiative_eV": 0.51, "emission_width_at_300_K_eV": 0.32}}, "ground_state": {"method": "r²SCAN", "program": "our DFT code", "energy_above_hull_meV_per_atom": 0, "magnetic_order": "none"}, "notes_on_the_results": {"notes": ["Aligned by the mean electrostatic potential, HSE06's valence-band top lies 0.15 eV below r²SCAN's, and its conduction-band bottom 0.10 eV above r²SCAN's, whose gap is 0.89 eV with the supercell's settings. These values leave out spin–orbit coupling, which hardly changes the ground state's gap. Unless it is said below, a deep level stays put while those edges move, so its depth changes by that edge's shift.", "The level (+1/−1) takes more than one electron at once, but there the charge 0 lies 0.10 eV higher, so near that a negative U isn't shown.", "At a charge of +1, it has 3 Os at 2.53 to 2.64 Å and 3 Ga at 2.92 to 3.02 Å, where Ga had 3 Os at 2.47 to 2.59 Å and 3 Ga at 2.83 to 2.92 Å. At a charge of −1, it has 3 Os at 2.63 to 2.78 Å and 4 Ga at 2.66 to 3.11 Å, where Ga had 3 Os at 2.47 to 2.59 Å and 5 Ga at 2.83 to 3.05 Å (of which 2 Ga are now 3.27 to 3.29 Å away), and lies 0.7 Å off the site.", "At a charge of −1 the defect can capture a hole from the valence-band top, which frees 0.85 eV. The atoms then move, by 6.1 amu^½ Å in mass-weighted distance, and give 0.34 eV to phonons, so the emission peaks at 0.51 eV. Of that relaxation, 0.06 eV is the correction for the cell's size, mostly for the ions' polarisation beyond it. The motion and its forces are only those within the cell. By the forces that set off that motion, the phonons' mean energy is 17 meV, and so the Huang–Rhys factor is 21. That makes the band 0.18 eV wide at half its height in the cold, and 0.32 eV at 300 K. The two states' parabolas cross 0.19 eV up, which is the classical barrier to capture without light. Any error in HSE06's gap passes into these energies. This capture is at the level (0/−1), 0.85 eV above the valence-band top and 0.29 eV below the conduction-band bottom. That isn't among the levels above, since the state at a charge of 0 misses being stable by 0.10 eV where it comes nearest. In that state, with one unpaired electron and 69% of the atoms' spin on four Os and one Sn, it has 3 Os at 2.56 to 2.68 Å and 5 Ga at 2.82 to 3.12 Å, where Ga had 3 Os at 2.47 to 2.59 Å and 5 Ga at 2.83 to 3.05 Å. Stiff modes rule the phonons' mean energy, so the Huang–Rhys factor is a lower bound. In our tests in GaN, this method's emission peaks were 0.15 to 0.9 eV too low.", "With the Fermi level less than 0.28 eV above the valence-band top its energy is below zero, so it would form until it had pushed the Fermi level back."], "on_the_method": {"known_error": "Twenty donors' levels were 0.15 eV from measured ones on average, but the seven deeper than 0.1 eV were 0.4 off and the worst 1.4; formation energies were 0.5 eV off for Schottky and Frenkel pairs, nearly all in halides, and a like calculation of neutral oxygen vacancies was 0.8 eV off."}}, "run_times": {"this_property": ["Our DFT code, r²SCAN single point (16 atoms, 36 k-points): 8 s on 4 vCPUs (AMD EPYC).", "Our DFT code, HSE06 single point with band energies (16 atoms, 54 k-points, bands at 4 k-points): 3.7 min on 16 vCPUs (Intel Xeon).", "Our DFT code, r²SCAN single point with band energies (16 atoms, 5×5×5 k-mesh, bands at 4 k-points): 21 s on 4 vCPUs (Intel Xeon).", "Our DFT code, r²SCAN DFPT Γ-point phonons, permittivity and Born charges with their ground state (16 atoms, 5×5×5 k-mesh, further k-points of its own for the field's response): 2.9 min on 16 vCPUs (Intel Xeon).", "pydefect, finite-size charge corrections, 12 runs: 1 to 3 s each on 4 vCPUs (AMD EPYC), summing to 24 s.", "Its runs, timed or not, include those on the perfect crystal, and any on an element, but not those behind its hull of competing phases."]}}